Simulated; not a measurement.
{"formula": "Y4TeS3", "space_group": "P6_3/mmc", "property": "electric field gradients and quadrupole couplings", "method": {"name": "r²SCAN", "program": "dft", "known_error": "In our tests on 74 crystals, 83 quadrupole couplings of various elements lay typically 10% from the measured ones, and within 25% four times in five, though small ones can be far off."}, "notes": ["The gradients are for atoms at rest. Vzz is the tensor's principal value of largest size. A coupling is the size of eQVzz/h, for the isotope's tabulated quadrupole moment Q (Stone, IAEA, INDC(NDS)-0833, 2021). A site's number counts its element's sites in the structure's order.", "Spin–orbit coupling is left out, which can move the gradients at and beside Te. In our tests it moved some heavy elements' by next to nothing, and Bi's in Bi₂Se₃ by over half."], "caution": "Some of these results are doubtful; see the notes after them.", "structure": {"cell": {"a": 3.978, "c": 26.832}, "sites": [["Y", "4e", 0, 0, 0.1724], ["Y", "4f", "1/3", "2/3", 0.0617], ["Te", "2c", "1/3", "2/3", 0.25], ["S", "2a", 0, 0, 0], ["S", "4f", "1/3", "2/3", 0.6169]], "relaxed_in": "r²SCAN", "starting_structure": "a calculated one from the Alexandria database"}, "values": {"sites": {"Y1": {"Vzz_1e21_V_per_m2": -0.86, "asymmetry": 0.0}, "Y2": {"Vzz_1e21_V_per_m2": 0.6, "asymmetry": 0.0}, "Te": {"Vzz_1e21_V_per_m2": 11.4, "asymmetry": 0.0}, "S1": {"Vzz_1e21_V_per_m2": -0.75, "asymmetry": 0.0, "Vzz_axis": "along c", "isotope": "33S", "quadrupole_coupling_size_MHz": 1.26, "highest_NQR_line_MHz": 0.63}, "S2": {"Vzz_1e21_V_per_m2": -0.27, "asymmetry": 0.0, "Vzz_axis": "along c", "isotope": "33S", "quadrupole_coupling_size_MHz": 0.447, "highest_NQR_line_MHz": 0.224}}}, "ground_state": {"method": "r²SCAN", "program": "dft", "energy_above_hull_meV_per_atom": 9, "magnetic_order": "none"}, "notes_on_the_results": {"notes": ["At S2, a coarser mesh of k-points changes the gradient by 6%.", "By Löwdin's projections, S1's p orbital along the axis of Vzz holds 1.60 electrons, and the two across it 1.60 each on average; S2's p orbital along the axis of Vzz holds 1.57 electrons, and the two across it 1.55 each on average. These counts move charge from anions to cations, so they compare only between sites with like neighbours, and to about 0.03 electron. In our tests an imbalance of under 0.2 electron followed the gradient poorly.", "At Y1, Y2 and Te, a coarser mesh of k-points may change the gradient by up to a quarter, or by 0.04 × 10²¹ V/m² where it is small."]}, "run_times": {"this_property": ["r²SCAN single point with electric field gradients (16 atoms, 768 k-points): 12 s on 16 vCPUs (AMD EPYC).", "r²SCAN single point with electric field gradients (16 atoms, 294 k-points): 32 s on 4 vCPUs (AMD EPYC).", "r²SCAN single point (16 atoms, 294 k-points): 47 s on 4 vCPUs (AMD EPYC).", "Together these used 8.5 vCPU-minutes."]}}